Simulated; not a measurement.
{"formula": "K2SrNp2O7", "space_group": "I4/mmm", "property": "magnetic ground state among collinear orders", "method": {"name": "r²SCAN", "program": "dft", "known_error": "On compounds of Ce, Yb and the actinides in our tests, it told rightly whether a magnet has a net moment or is an antiferromagnet in 29 of 41, and gave moments to 30 of 43 that have no magnetic order."}, "notes": ["The moments are spins alone, and a site's is that within a sphere whose radius is about 0.4 of its atom's shortest bond.", "A label such as O2 counts that element's sites, in the structure's order.", "The values with spin–orbit coupling rest on a further run, with no atom moved and the spins started along c. All the others leave it out. A small change in an actinide's spin doesn't show that the coupling matters little.", "A partly filled 5f shell has several states in r²SCAN, and a calculation can end in one that is up to 0.1 eV per atom above the lowest, with another gap and another ranking of the magnetic orders.", "The moments on neptunium are the spins alone, without the orbital moment, which opposes the spin and is usually as large or larger. The real moments on neptunium, and their order, may be quite different, or they may vanish.", "r²SCAN puts the filled 5f levels of neptunium too high and the empty ones too low, so the real gap may be much wider than r²SCAN's, as it was by 1.5 to 2 eV in our tests of three dioxides.", "With spin–orbit coupling a gap in r²SCAN is usually too narrow, so it needn't be nearer the real one than the gap without."], "caution": "Some of these results are doubtful; see the notes after them.", "values": {"magnetic_order": "antiferromagnetic", "kind_of_order_is_decided_in_this_method": true, "net_moment_μB_per_formula_unit": 0.0, "site_moments_μB": {"Np": [1.73, -1.73], "O2": [0.1, -0.1], "O3": [0.04, -0.04]}, "with_spin_orbit": {"sizes_of_spin_moments_μB": {"Np": 1.61}}, "without_it_on_the_same_k_points": {"sizes_of_spin_moments_μB": {"Np": 1.73}}, "list_of_orders": [{"order": "spins opposed in all of the Np–Np pairs at 4.24 Å, none at 4.32 Å and none at 7.31 Å", "energy_meV_per_magnetic_atom": -18.1}, {"order": "the ground state's order (spins opposed in all of the Np–Np pairs at 4.24 Å, none at 4.32 Å and all at 7.31 Å)", "energy_meV_per_magnetic_atom": -17.9}, {"order": "spins opposed in all of the Np–Np pairs at 4.24 Å, half at 4.32 Å and half at 7.31 Å", "energy_meV_per_magnetic_atom": -13.2}, {"order": "spins opposed in all of the Np–Np pairs at 4.24 Å, all at 4.32 Å and half at 7.31 Å", "energy_meV_per_magnetic_atom": -8.9}, {"order": "parallel spins", "energy_meV_per_magnetic_atom": 0}]}, "structure": {"cell": {"a": 4.323, "c": 21.756}, "sites": [["K", "4e", 0, 0, 0.1911], ["Sr", "2a", 0, 0, 0], ["Np", "4e", 0, 0, 0.4026], ["O", "2b", 0, 0, 0.5], ["O", "4e", 0, 0, 0.3126], ["O", "8g", 0, 0.5, 0.0853]], "relaxed_in": "r²SCAN", "starting_structure": "a calculated one from the Alexandria database"}, "ground_state": {"method": "r²SCAN", "program": "dft", "energy_above_hull_meV_per_atom": 60}, "notes_on_the_results": {"notes": ["By their coarse meshes of k-points, the list's energies can be several meV off.", "Spins are opposed in all of the Np–Np pairs at 4.24 Å and in none at 4.32 Å. The spins form alternating (001) layers, 4.2 to 6.6 Å apart. The pairs that O bridges at over 140° are Np–O–Np at 4.24 Å (180°), all opposed; and Np–O–Np at 4.32 Å (166°), all parallel.", "This is the lowest state found from nine collinear starts. The list's distances and energies, per Np, are from rougher runs with fewer k-points, on the structure relaxed from parallel spins. With the full k-points, and relaxed only where that promised a gain, this state lies 18.0 meV per Np below parallel spins. Relaxing this order promised next to no gain, so its structure is the one to which the parallel start relaxed. The order that is lowest in the list has no final run to set against this one, so the pattern of the opposed spins is in doubt. The list leaves out further states, from −0.1 up."]}}